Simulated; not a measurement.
{"material": "amorphous Dy₀.₉Zr₀.₁O₁.₅₅ on InSb", "family": "amorphous insulators on silicon, germanium and other cubic channels", "design": {"channel": "InSb", "host": "Dy", "guest": "Zr", "share": 0.1, "nitrogen": 0}, "what": "one cell of amorphous Dy₀.₉Zr₀.₁O₁.₅₅", "formula": "Dy34Zr4O59", "method": "Quenched from the melt with the learned potential PET-MAD, which also gave the vibrations, and relaxed with its cell in r²SCAN (our DFT code). The gap with vibrations is from one snapshot, so its difference from the gap at rest is noisy. A gap is at Γ. It passes over one filled level for every 20 anions, and up to as many empty ones that are spread over fewer than ten atoms. The optical permittivity is from r²SCAN in VASP.", "check_against_measurements": {"summary": "This method failed its check, against internal photoemission from one group on 12 channels and photoemission from seven groups on silicon. Between channels, a change in the insulator's conduction edge over the channel's valence edge was 0.68 eV off (root mean square), where 0.5 was allowed and predicting no change gives 0.70. A change of insulator was 0.69 eV off for electrons, against 0.64, and 0.87 for holes, against 0.92. Without silica, both were about twice as far off as predicting no change. Against internal photoemission, the conduction edges of insulators other than silica lay 0.5 eV too low on silicon, on average, and 0.5 eV too high on germanium. Barriers for holes were 0.7 eV too high on average, and Al₂O₃'s and HfO₂'s on silicon 0.9 to 2.3 eV too high. Nine of the alloy channels weren't compared, SiGe among them. The channel's gap, which the barrier for electrons subtracts, is unchecked, as are the density, the permittivity and the bonds.", "properties": {}}, "known_limit": "Where our DFT code holds a lanthanide's 4f shell in the core, it uses pslibrary's PAW files with an added f projector. That projector was set by agreement with VASP, so a repeat in VASP isn't wholly independent.", "caveats": ["The learned potential treated Dy as Y. DFT has Dy with its 4f shell in the core, so the edges leave out any 4f levels.", "By our own rule, a cell is partly crystallised if its cations' strongest Bragg peak is over half a perfect crystal's. Glassy ones have 0.15 to 0.4 of it, and some lie between.", "The hybrid's gaps of these glasses can miss those of real films by about 2 eV either way. Silica's is 9.9 eV against a measured 8.9 (Afanas'ev and Stesmans, 2000)."], "quench_ps": 13.8, "partly_crystallised": false, "density_g_cm3": 7.864, "optical_permittivity_zz": 3.846, "gap_ev": {"r2scan": 3.818, "hse06": 4.809, "dielectric_dependent_pbe0": 5.629, "dielectric_dependent_pbe0_with_vibrations": 5.184}, "cations": {"Dy": {"anions_around": 6.088, "median_bond_angstrom": 2.273}, "Zr": {"anions_around": 5.75, "median_bond_angstrom": 2.104}}, "largest_force_left_ev_angstrom": 0.055, "structure_from_learned_potential": {"lattice_angstrom": [[11.365, 0.0, 0.0], [0.0, 11.365, 0.0], [0.0, 0.0, 11.365]], "sites_fractional": [["Dy", 0.905, 0.1729, 0.9417], ["O", 0.8806, 0.3476, 0.2749], ["O", 0.2503, 0.1239, 0.9566], ["Zr", 0.8068, 0.6095, 0.8558], ["Dy", 0.0853, 0.6414, 0.6782], ["Dy", 0.704, 0.0976, 0.6765], ["Dy", 0.0212, 0.7614, 0.9691], ["Dy", 0.5544, 0.7903, 0.7158], ["O", 0.4034, 0.777, 0.3339], ["O", 0.6132, 0.1573, 0.5191], ["O", 0.152, 0.7843, 0.8049], ["Dy", 0.741, 0.9027, 0.419], ["O", 0.7246, 0.4664, 0.9328], ["O", 0.6628, 0.8165, 0.2474], ["O", 0.6635, 0.5432, 0.1556], ["Dy", 0.4252, 0.0288, 0.9067], ["Dy", 0.7583, 0.2197, 0.3938], ["O", 0.3983, 0.8592, 0.8081], ["Dy", 0.4844, 0.8258, 0.168], ["Zr", 0.9213, 0.9957, 0.2], ["O", 0.8504, 0.6905, 0.0325], ["O", 0.8206, 0.5998, 0.3889], ["O", 0.1732, 0.3978, 0.107], ["O", 0.6492, 0.7016, 0.8744], ["Dy", 0.1332, 0.1156, 0.4332], ["Dy", 0.7903, 0.6876, 0.2217], ["O", 0.1171, 0.3175, 0.4015], ["O", 0.0479, 0.4688, 0.5828], ["Dy", 0.535, 0.465, 0.2718], ["Dy", 0.3019, 0.7397, 0.9406], ["Dy", 0.3802, 0.4703, 0.7508], ["O", 0.3291, 0.3252, 0.6048], ["Zr", 0.3575, 0.9309, 0.4023], ["O", 0.5374, 0.1563, 0.7754], ["Dy", 0.9536, 0.9236, 0.6795], ["Dy", 0.6207, 0.2788, 0.8948], ["O", 0.3918, 0.3845, 0.183], ["Dy", 0.4327, 0.1503, 0.603], ["O", 0.6729, 0.9389, 0.7761], ["O", 0.8341, 0.3461, 0.5183], ["Dy", 0.194, 0.0151, 0.1146], ["O", 0.4131, 0.6476, 0.1067], ["O", 0.8131, 0.0025, 0.0548], ["O", 0.9844, 0.5633, 0.8306], ["O", 0.0183, 0.2931, 0.8168], ["Dy", 0.0816, 0.7827, 0.3891], ["Dy", 0.5465, 0.5667, 0.9816], ["O", 0.4338, 0.9384, 0.5646], ["O", 0.2381, 0.1775, 0.2066], ["O", 0.7856, 0.5392, 0.6961], ["O", 0.2447, 0.3734, 0.8561], ["O", 0.574, 0.9336, 0.0219], ["Dy", 0.6899, 0.6007, 0.5362], ["O", 0.9822, 0.1154, 0.3204], ["Dy", 0.781, 0.3876, 0.1167], ["Dy", 0.2628, 0.9007, 0.6745], ["O", 0.4786, 0.4, 0.9121], ["O", 0.0448, 0.8818, 0.1168], ["O", 0.02, 0.1156, 0.0933], ["O", 0.8321, 0.011, 0.5584], ["O", 0.5096, 0.6125, 0.6404], ["O", 0.3316, 0.8971, 0.0497], ["O", 0.7809, 0.2373, 0.7841], ["O", 0.9028, 0.8478, 0.3156], ["O", 0.1873, 0.9504, 0.3315], ["Dy", 0.639, 0.0781, 0.1334], ["O", 0.3327, 0.1243, 0.4351], ["Dy", 0.413, 0.1973, 0.2718], ["Dy", 0.3933, 0.6502, 0.4874], ["O", 0.1142, 0.0318, 0.6097], ["Dy", 0.8946, 0.3773, 0.6937], ["O", 0.4097, 0.6184, 0.8591], ["Dy", 0.7374, 0.8699, 0.9365], ["O", 0.3186, 0.4997, 0.3863], ["O", 0.6142, 0.2854, 0.2757], ["O", 0.9488, 0.3457, 0.041], ["Dy", 0.9523, 0.4659, 0.408], ["O", 0.4863, 0.1737, 0.0431], ["O", 0.885, 0.7867, 0.8206], ["Dy", 0.3306, 0.2991, 0.018], ["O", 0.9952, 0.0419, 0.8288], ["O", 0.7321, 0.2228, 0.0384], ["O", 0.2507, 0.799, 0.5076], ["Zr", 0.2185, 0.4211, 0.5089], ["O", 0.0944, 0.6014, 0.322], ["O", 0.5543, 0.5754, 0.4122], ["Dy", 0.1517, 0.1562, 0.7902], ["O", 0.2584, 0.5643, 0.6219], ["O", 0.6723, 0.7868, 0.5551], ["Dy", 0.0852, 0.4407, 0.9408], ["O", 0.1554, 0.6314, 0.0245], ["O", 0.0076, 0.7705, 0.5663], ["Dy", 0.0548, 0.272, 0.2005], ["O", 0.4656, 0.0076, 0.2637], ["O", 0.3164, 0.0753, 0.7355], ["Dy", 0.2456, 0.5481, 0.1946], ["O", 0.7569, 0.0533, 0.2877]]}, "structure_after_r2scan": {"lattice_angstrom": [[11.381, -0.455, 0.483], [-0.455, 11.34, 0.331], [0.483, 0.331, 11.23]], "sites_fractional": [["Dy", 0.9113, 0.1779, 0.94], ["O", 0.878, 0.3535, 0.2717], ["O", 0.2524, 0.1225, 0.9527], ["Zr", 0.8136, 0.6132, 0.8558], ["Dy", 0.1086, 0.6556, 0.6545], ["Dy", 0.7186, 0.1004, 0.698], ["Dy", 0.0193, 0.7463, 0.9899], ["Dy", 0.5594, 0.766, 0.7403], ["O", 0.4025, 0.7794, 0.3307], ["O", 0.6432, 0.1094, 0.5276], ["O", 0.1545, 0.7778, 0.8068], ["Dy", 0.738, 0.9455, 0.4628], ["O", 0.72, 0.4622, 0.9305], ["O", 0.6542, 0.8036, 0.1429], ["O", 0.6483, 0.5196, 0.1635], ["Dy", 0.4228, 0.0378, 0.8975], ["Dy", 0.7409, 0.2374, 0.3932], ["O", 0.4098, 0.8645, 0.8011], ["Dy", 0.4656, 0.833, 0.1477], ["Zr", 0.8978, 0.997, 0.202], ["O", 0.8655, 0.6236, 0.0552], ["O", 0.856, 0.6167, 0.3851], ["O", 0.1797, 0.3969, 0.1018], ["O", 0.6532, 0.6917, 0.8917], ["Dy", 0.1299, 0.1075, 0.429], ["Dy", 0.7455, 0.6768, 0.2351], ["O", 0.1173, 0.3193, 0.3976], ["O", 0.052, 0.4788, 0.5716], ["Dy", 0.516, 0.4596, 0.3049], ["Dy", 0.3037, 0.7343, 0.9325], ["Dy", 0.3957, 0.4643, 0.7437], ["O", 0.3064, 0.3065, 0.6054], ["Zr", 0.3413, 0.9243, 0.3989], ["O", 0.5494, 0.1675, 0.7698], ["Dy", 0.9662, 0.9252, 0.6938], ["Dy", 0.6221, 0.2828, 0.9078], ["O", 0.4095, 0.4022, 0.1649], ["Dy", 0.4501, 0.1459, 0.5758], ["O", 0.6826, 0.9248, 0.7772], ["O", 0.8234, 0.3492, 0.5267], ["Dy", 0.1803, 0.0092, 0.1175], ["O", 0.3976, 0.6569, 0.093], ["O", 0.8058, 0.0145, 0.0509], ["O", 0.9863, 0.5599, 0.8177], ["O", 0.0297, 0.3055, 0.7997], ["Dy", 0.022, 0.7715, 0.3662], ["Dy", 0.5339, 0.549, 0.0012], ["O", 0.4315, 0.9539, 0.543], ["O", 0.2291, 0.1742, 0.205], ["O", 0.7909, 0.5545, 0.695], ["O", 0.2493, 0.3603, 0.8557], ["O", 0.5634, 0.9609, 0.0007], ["Dy", 0.7078, 0.613, 0.5348], ["O", 0.9768, 0.0991, 0.3219], ["Dy", 0.8034, 0.419, 0.1012], ["Dy", 0.2721, 0.9081, 0.6796], ["O", 0.479, 0.3968, 0.9035], ["O", 0.0201, 0.8679, 0.1398], ["O", 0.0191, 0.1122, 0.0907], ["O", 0.8585, 0.019, 0.5797], ["O", 0.5233, 0.5866, 0.6241], ["O", 0.3127, 0.8927, 0.043], ["O", 0.7895, 0.2405, 0.8025], ["O", 0.849, 0.853, 0.3259], ["O", 0.1733, 0.9351, 0.3378], ["Dy", 0.6336, 0.0769, 0.1314], ["O", 0.3271, 0.1178, 0.4258], ["Dy", 0.4087, 0.1947, 0.2543], ["Dy", 0.4075, 0.6581, 0.4883], ["O", 0.1317, 0.0248, 0.6098], ["Dy", 0.8988, 0.3928, 0.6992], ["O", 0.4218, 0.6191, 0.8488], ["Dy", 0.7253, 0.8685, 0.9543], ["O", 0.3362, 0.5061, 0.388], ["O", 0.5608, 0.2829, 0.3574], ["O", 0.9625, 0.3407, 0.0354], ["Dy", 0.961, 0.4652, 0.4014], ["O", 0.4823, 0.1807, 0.0507], ["O", 0.8892, 0.7897, 0.8561], ["Dy", 0.3239, 0.2959, 0.0185], ["O", 0.0054, 0.0547, 0.828], ["O", 0.7279, 0.2424, 0.0595], ["O", 0.2628, 0.7805, 0.537], ["Zr", 0.2159, 0.4157, 0.5136], ["O", 0.1035, 0.6053, 0.3185], ["O", 0.5965, 0.6169, 0.3794], ["Dy", 0.1732, 0.1768, 0.7791], ["O", 0.2703, 0.5501, 0.6242], ["O", 0.6677, 0.7882, 0.5651], ["Dy", 0.0974, 0.4467, 0.928], ["O", 0.152, 0.6225, 0.0248], ["O", 0.0034, 0.7754, 0.5621], ["Dy", 0.0478, 0.2658, 0.1992], ["O", 0.4575, 0.0079, 0.2513], ["O", 0.3315, 0.0823, 0.7285], ["Dy", 0.2459, 0.5461, 0.1934], ["O", 0.7424, 0.067, 0.289]]}, "run_times": ["r²SCAN and HSE06 on the channel's crystal in our DFT code (8 atoms): 59 s on 16 vCPUs (AMD EPYC).", "melt, quench and vibrations of the glass with PET-MAD, 6 runs (97 atoms): 783 to 2,592 s each on 4 vCPUs (AMD EPYC, Intel Xeon).", "r²SCAN relaxation of the glass in our DFT code, 6 runs (97 atoms): 137 to 662 s each on 16 vCPUs (AMD EPYC, Intel Xeon).", "levels of the glass in our DFT code, once with HSE06 and twice with dielectric-dependent PBE0, 6 runs (97 atoms): 318 to 1,573 s each on 16 vCPUs (Intel Xeon).", "melt and quench of the insulator on the channel with PET-MAD, 10 runs (271 atoms): 553 to 1,499 s each on 16 vCPUs (AMD EPYC, Intel Xeon).", "r²SCAN relaxation of the stack in our DFT code, 10 runs (271 atoms): 380 to 994 s each on 16 vCPUs (Intel Xeon)."]}